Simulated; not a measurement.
{"formula": "CrSeS", "space_group": "R3m", "property": "plasma frequency and Fermi velocity", "method": {"name": "r²SCAN+rVV10", "program": "The DFT code and BoltzTraP2 26.3.1", "known_error": "In our tests on 28 metals, its plasma frequencies missed the measured ones by 13% in the median and were mostly too high, most of all in the magnets Fe and FeSn, at 1.7 and 2.6 times the measured."}, "notes": ["BoltzTraP2 interpolated the bands from 960 irreducible k-points. The sums over the Fermi surface are at 300 K, without spin–orbit coupling. The plasma frequency is Drude's, unscreened. All electrons are taken to have one mean free path λ, which isn't calculated. Correlations that make electrons heavier are left out.", "These are the figures of the magnetic order that is given, and can change much with that order.", "The remaining notes are on the crystal's structure and ground state.", "Without a U, r²SCAN+rVV10 can turn an insulating sulfide or selenide with moments into a metal, as r²SCAN did GaV₄S₈ in our tests, though most such metals had no gap in HSE06 either.", "r²SCAN+rVV10 can give a metal moments that are too large, or that the real one lacks, and can choose the wrong order."], "structure": {"cell": {"a": 3.383, "c": 17.74}, "sites": [["Cr", "3a", 0, 0, 0], ["Se", "3a", 0, 0, 0.2433], ["S", "3a", 0, 0, 0.7374]], "relaxed_in": "r²SCAN+rVV10", "starting_structure": "a calculated one from the Alexandria database"}, "values": {"plasma_frequency_eV": 3.27, "rms_fermi_velocity_1e5_m_per_s": 3.91, "resistivity_times_mean_free_path_1e-16_ohm_m2": 19.1, "lowest_plasma_frequency_eV": 1.8, "highest_plasma_frequency_eV": 3.79, "resistivity_times_mean_free_path_along_best_axis_1e-16_ohm_m2": 14.2, "resistivity_times_mean_free_path_along_worst_axis_1e-16_ohm_m2": 62.7, "spin_polarisation_of_current_percent": 35}, "ground_state": {"method": "r²SCAN+rVV10", "program": "dft", "energy_above_hull_meV_per_atom": 120, "magnetic_order": "ferromagnetic"}, "notes_on_the_results": {"notes": ["The plasma frequency is 3.79 eV in the ab plane and 1.80 along c, with a root mean square of 3.27.", "The resistivity times λ is 14.2 × 10⁻¹⁶ Ω m² in the ab plane and 62.7 along c, with a harmonic mean of 19.1.", "The mean plasma frequency is 2.69 eV for the majority spin and 1.86 eV for the minority spin, which add in squares. In these sums the two spins have 0.42 and 0.10 states per eV and atom, with root-mean-square velocities of 3.57 and 5.14 × 10⁵ m/s. With one relaxation time, the current's spin polarisation is 35%, in favour of the majority spin.", "The remaining notes are on the crystal's structure and ground state.", "The crystal's relaxation began in space group Cm with 3 atoms in the primitive cell, and ended within 0.03 Å of the higher symmetry of space group R3m."]}, "run_times": {"this_property": ["r²SCAN+rVV10 single point with band energies, 3 runs (3 atoms, 3,840 k-points, spin-polarised): from 32 s (bands at 357 k-points) to 57 s (bands at 320 k-points) on 16 vCPUs (Intel Xeon), summing to 2.1 min.", "BoltzTraP2, band interpolation and Boltzmann transport, 2 runs (3 atoms, 6 bands): 5 s (357 irreducible k-points) and 8 s (960 irreducible k-points) on 4 vCPUs (AMD EPYC).", "Together these used 34 vCPU-minutes."]}}